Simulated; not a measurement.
{"formula": "BiOCl", "space_group": "P4/nmm", "property": "lattice thermal conductivity", "of": {"temperature_K": 300}, "method": {"name": "the phonons' Boltzmann equation with three-phonon, four-phonon and isotope scattering, and wave-like tunnelling between branches, on forces from r²SCAN+rVV10", "program": "The DFT code, phono3py 4.13 and FourPhonon 1.3, with our own scripts for the force constants", "known_error": "In our test of r²SCAN+rVV10 near 300 K on 14 crystals of layers or chains, and none of molecules, it was typically a factor of 1.4 from the measured value, and mostly too high."}, "notes": ["The conductivity is a mean over directions, for the perfect lattice as it is at 0 K, whether or not that survives to this temperature.", "The force constants were fitted to the forces in 108 randomly displaced supercells, with Born charges found by perturbation theory with r²SCAN.", "Across weak bonds the value is the least sure: in three layered crystals, other random supercells moved it by 11 to 24%, and the ratio of the best direction to the worst by up to 37%.", "The strongest bonds set the cubic forces' share, which says little of a loosely held atom.", "The carriers' medians are weighted by the heat that each mode carries, and that of the free path needn't be the product of the other two. These medians follow whichever modes still carry the heat, so more scattering can raise them.", "The carriers' speed along a direction is only its part that way, and the figures that name no direction are of the mean.", "Branches are counted from the lowest at each wavevector.", "The phonons' mesh has 2,025 wavevectors, and a listed mode's share of the heat is that of all its equivalent wavevectors together. The modes nearest Γ also stand for the longer waves that the mesh misses, so their shares, and those of the lowest frequencies, depend on the mesh.", "Tunnelling between branches is in the conductivity, and is left out of the shares of the heat and of the medians.", "Wavevectors q are in the reciprocal axes of the conventional cell.", "The vibrations are calculated without spin–orbit coupling, which can shift them with such heavy atoms.", "The remaining notes are on the crystal's structure and ground state.", "Without spin–orbit coupling, a wide gap in r²SCAN+rVV10 of an oxide of Bi is typically within about 10% of the measured edge of absorption.", "With spin–orbit coupling a gap in r²SCAN+rVV10 is usually too narrow, so it needn't be nearer the real one than the gap without."], "values": {"conductivity_W_per_m_K": 4.0, "conductivity_by_axis_W_per_m_K": {"a": 5.3, "b": 5.3, "c": 1.4}, "isotopically_pure_conductivity_W_per_m_K": 4.0, "conductivity_in_100_nm_grains_W_per_m_K": 3.2, "conductivity_by_axis_within_one_100_nm_grain_W_per_m_K": {"a": 4.3, "b": 4.3, "c": 0.91}, "frequency_below_which_heat_is_carried_in_100_nm_grains_cm-1": {"50%": 71, "90%": 353}, "percent_of_heat_by_the_lowest_three_branches_in_100_nm_grains": 55, "lattice_thermal_diffusivity_mm2_per_s": 2.0, "isochoric_heat_capacity_MJ_per_m3_K": 1.99, "heat_carriers": {"median_free_path_nm": 13, "median_speed_km_per_s": 1.9, "median_lifetime_ps": 7.4, "percent_of_heat_capacity_that_carries_half_the_heat": 4.1}, "heat_carriers_along_the_best_direction": {"median_speed_km_per_s": 1.8, "median_lifetime_ps": 7.0, "percent_of_heat_capacity_that_carries_half_the_heat": 2.7}, "heat_carriers_along_the_worst_direction": {"median_speed_km_per_s": 1.4, "median_lifetime_ps": 26, "percent_of_heat_capacity_that_carries_half_the_heat": 0.2}, "frequency_below_which_heat_is_carried_cm-1": {"50%": 56, "90%": 327}, "percent_of_heat_by_frequency_cm-1": {"0 to 50": 42, "50 to 100": 28, "100 to 150": 12, "150 to 200": 4, "200 to 250": 0, "250 to 300": 2, "300 to 350": 4, "350 to 400": 5, "over 400": 4}, "percent_of_heat_by_branch": {"1": 19, "2": 18, "3": 26, "4": 6, "5": 5, "6": 5, "7 to 18": 21}, "modes_that_carry_the_most_heat": [{"branch": 3, "at": "q = (1/15, 0, 0)", "equivalent_wavevectors": 4, "frequency_cm-1": 24, "speed_km_per_s": 4.2, "lifetime_ps": 51, "percent_of_heat": 3.3}, {"branch": 3, "at": "q = (1/15, 0, 1/9)", "equivalent_wavevectors": 8, "frequency_cm-1": 27, "speed_km_per_s": 3.7, "lifetime_ps": 30, "percent_of_heat": 2.5}, {"branch": 3, "at": "q = (0, 0, 1/9)", "equivalent_wavevectors": 2, "frequency_cm-1": 13, "speed_km_per_s": 2.6, "lifetime_ps": 190, "percent_of_heat": 1.9}, {"branch": 3, "at": "q = (1/15, 1/15, 1/9)", "equivalent_wavevectors": 8, "frequency_cm-1": 39, "speed_km_per_s": 4.1, "lifetime_ps": 17, "percent_of_heat": 1.5}, {"branch": 1, "at": "q = (1/15, 0, 1/9)", "equivalent_wavevectors": 8, "frequency_cm-1": 14, "speed_km_per_s": 1.7, "lifetime_ps": 80, "percent_of_heat": 1.4}, {"branch": 3, "at": "q = (1/15, 1/15, 0)", "equivalent_wavevectors": 4, "frequency_cm-1": 37, "speed_km_per_s": 4.3, "lifetime_ps": 22, "percent_of_heat": 1.3}, {"branch": 2, "at": "q = (1/15, 0, 0)", "equivalent_wavevectors": 4, "frequency_cm-1": 16, "speed_km_per_s": 2.7, "lifetime_ps": 42, "percent_of_heat": 1.1}, {"branch": 3, "at": "q = (2/15, 1/15, 1/9)", "equivalent_wavevectors": 16, "frequency_cm-1": 55, "speed_km_per_s": 3.6, "lifetime_ps": 9.2, "percent_of_heat": 1.1}], "heat_capacity_weighted_anharmonic_linewidth_percent_of_frequency": 3.0, "cubic_forces_at_classical_thermal_displacements_percent_of_harmonic": 14, "four_phonon_percent_of_heat_carrying_phonons_scattering": 9, "tunnelling_percent_of_conductivity": 4}, "measured": ["Measured: thermal conductivity 1.2 W/(m K) (polycrystal, in the basal plane, 295 K)."], "structure": {"origin_choice": 2, "cell": {"a": 3.887, "c": 7.377}, "sites": [["Bi", "2c", 0.25, 0.25, 0.17], ["O", "2a", 0.75, 0.25, 0], ["Cl", "2c", 0.25, 0.25, 0.6492]], "relaxed_in": "r²SCAN+rVV10", "starting_structure": "a measured one from the Crystallography Open Database"}, "ground_state": {"method": "r²SCAN+rVV10", "program": "dft", "energy_above_hull_meV_per_atom": 0, "magnetic_order": "none"}, "notes_on_the_results": {"notes": ["The conductivity would be 11% higher without four-phonon scattering, and 2% lower in the relaxation-time approximation.", "Our own correction for the longest sound waves, which phono3py's mesh samples poorly, gives 7% of the conductivity.", "The grains' walls are taken to scatter every phonon. The conductivity in grains includes 0.14 W/(m K) of tunnelling, which was calculated again with the walls' scattering added to the modes' widths. The values by axis within one grain include tunnelling.", "Tunnelling isn't calculated again for the mean values without four-phonon scattering and with one isotope of each element, but is held at 0.14 W/(m K).", "By the fitted force constants, the lowest optical mode at Γ is 71 cm⁻¹, moving the atoms mostly perpendicular to c, with 100% of its kinetic energy on Bi; and the lowest mode of the waves that double the cell, at Z, is 27 cm⁻¹, moving the atoms mostly perpendicular to c, with 91% of its kinetic energy on Bi. Under 40 cm⁻¹ the fit can be off by tens of cm⁻¹, and can hide a weak instability. A mode can be low because its atoms are heavy, so these shares needn't show which atom is held most loosely.", "A separate calculation of its harmonic spectrum, by frozen waves, found no imaginary mode at its own wavevectors."]}, "run_times": {"this_property": ["Drawing of randomly displaced supercells: 1 s on 4 vCPUs (AMD EPYC).", "r²SCAN+rVV10 single point, 110 runs: from 6 s (18 atoms, 8 k-points) to 19 s (30 atoms, 2×2×2 k-mesh) on 4 vCPUs (AMD EPYC), summing to 24 min.", "r²SCAN+rVV10 single point, 2 runs (30 atoms, 12 k-points): 8 s each on 16 vCPUs (AMD EPYC).", "r²SCAN DFPT permittivity and Born charges with their ground state (6 atoms, 72 k-points, further k-points of its own for the field's response): 16 s on 4 vCPUs (AMD EPYC).", "phono3py and FourPhonon, phonon Boltzmann transport with three-phonon scattering and randomly sampled four-phonon processes, after a fit of force constants to given forces (6 atoms, 2,025 three-phonon q-points): 4.4 min on 16 vCPUs (AMD EPYC).", "Together these used 2.9 vCPU-hours."]}}